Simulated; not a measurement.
{"material": "amorphous SiO₂/largely crystalline HfO₂ with an oxide layer of 50% Be and 50% V, at 10.9×10¹⁴ cations/cm²", "family": "thinner and thicker dipole layers between amorphous silica and largely crystalline hafnia", "design": {"dopant": "V", "codopant": "Be", "share": 50, "cations": 12}, "added_cations_1e14_per_cm2": {"Be": 5.44, "V": 5.44}, "method": "Learned potentials made this structure. NEP89 quenched the two films, and PET-MAD relaxed them, and then, with every mass set to 25 u, melted the middle of the stack at 5000 K, held it at 3200 K for 4.5 ps, cooled it to 1400 K in 9 ps and then to 100 K, and relaxed it. r²SCAN at 500 eV (PAW, Γ point, dipole correction) then relaxed it for up to 12 steps, towards 0.12 eV/Å. Atoms tagged 0 stayed where the potentials put them, and those tagged 2 moved as one body. The undoped stacks' and crystalline oxides' values were calculated beforehand in the DFT code, with the same PAW files. A threshold shift is the vacuum step of a blank, which is the same stack with a layer of HfO₂, less this stack's. The blank's layer has as many cations as this one. What HSE06 adds to the blank is taken from a blank with eight. No cell was tested for whether bonds still join the silica to the hafnia.", "check_against_measurements": "At this dose the method failed its check. With La, Al and Y, mean shifts from the blank were 0.37 V off, where predicting no shift gives 0.29, though the three came out in the measured order. From the stack with no layer, which wasn't the check's zero, they were 0.20 V off. The measured values were interpolated or scaled from other doses, and the other elements and quantities are unchecked at this one. No measured shift was compared for Be. No measured shift was compared for V.", "limits": "There is no silicon channel, gate metal or fixed charge, and the layer was put at the interface by hand. The potentials have no explicit long-range electrostatics. PET-MAD's energies favour large dipoles more than r²SCAN's do, so it probably exaggerates differences between layers. The slab's free faces can set its gap. The melt's height is fixed by an assumed volume for each oxide, which the added thickness mostly repeats.", "note": "This is one small glass. Its step scatters from glass to glass by 0.6 to 1.2 V, depending on the layer, so only the mean of many is a prediction. A state's shares are as the DFT code divides it among the atoms, and another division would give other shares.", "zero_of_the_shifts": "The blank only adds HfO₂ to HfO₂, which should shift nothing, yet its vacuum step lies 0.41 ± 0.05 V from that of the stack with no layer, for an unknown cause. So the zero of these shifts is unsure by about that much, and those from the blank were mostly more negative than the measured ones. This layer's mean shift is negative from the blank and positive from the stack with no layer, so the calculation doesn't show which way it moves a threshold.", "threshold_shift_of_all_cells_V": {"mean": -0.042, "standard_error": 0.078, "cells": 124, "mean_from_the_stack_with_no_layer": 0.357}, "r2SCAN": {"vacuum_step_hafnia_less_silica_eV": -1.874, "slab_gap_eV": 1.934, "highest_filled_state_shares": {"Si": 0.03, "O": 0.94, "Hf": 0.0, "V": 0.01, "Be": 0.02}, "lowest_empty_state_shares": {"Si": 0.0, "O": 0.26, "Hf": 0.01, "V": 0.72, "Be": 0.01}, "threshold_shift_V": 0.269, "largest_force_left_eV_per_angstrom": 0.1, "dopants": {"Be": {"effective_coordination_number": 3.15, "oxygen_bond_angstrom": 1.562, "share_of_its_oxygens_on_Si": 0.5, "share_of_its_oxygens_on_Hf": 0.28}, "V": {"effective_coordination_number": 3.84, "oxygen_bond_angstrom": 1.743, "share_of_its_oxygens_on_Si": 0.2, "share_of_its_oxygens_on_Hf": 0.48}}, "Si_O_Si_bridges": 40, "oxygens_on_one_Si": 16, "O_O_bonds": 0}, "structure_from_the_learned_potentials": {"cell_angstrom": [10.5, 10.5, 30.0], "elements": "Si Si Si O Si O Si O O O O Si Si Si Si O O Si O Si Si O O Si O Si O O Si O O Si O Si O Si Si O Si Si Si O O O O O O O O Si O O O O Si O O O O O O O O O O O O O O O O O O Hf Hf O O O O O O O O O Hf O O O O O O O O Hf O O O Hf O Hf O O Hf O Hf Hf Hf O O O Hf O O Hf Hf O O Hf O O Hf Hf O O O Hf Hf O O Hf Hf O Hf O O O O Hf Hf O O Hf O O V O O O O O O O Be Be V O Be O O O O O Be O O O O O Be V Be V O O O V V", "tags": "101111000111011101011101101001101000010001110000010101001001000001010111211112112111222122212111221211221122222222112222112121111211212112121221111111111111111111111111111111111", "positions_angstrom": [[2.99, 9.598, 13.714], [4.583, 10.281, 6.205], [4.394, 6.409, 10.55], [1.827, 0.047, 14.305], [6.416, 7.641, 11.935], [8.259, 4.155, 10.16], [7.96, 3.932, 8.591], [3.571, 0.845, 5.447], [2.392, 4.998, 7.709], [6.651, 0.197, 19.568], [5.629, 6.918, 9.641], [4.64, 4.135, 14.451], [2.43, 1.911, 5.964], [9.183, 10.147, 13.594], [4.873, 3.099, 10.541], [2.909, 0.712, 9.846], [4.439, 0.126, 7.808], [0.038, 5.353, 13.193], [9.932, 1.533, 7.463], [8.383, 5.43, 11.131], [7.522, 10.342, 10.952], [4.78, 7.345, 11.815], [4.771, 2.489, 8.986], [0.775, 8.227, 12.055], [6.172, 3.188, 11.574], [3.667, 1.329, 8.61], [2.973, 6.63, 9.89], [2.744, 3.464, 5.536], [8.448, 7.494, 6.762], [6.904, 5.975, 11.622], [10.177, 9.136, 12.783], [3.612, 7.319, 6.492], [6.677, 1.188, 14.655], [7.721, 10.218, 6.024], [0.664, 5.128, 5.843], [2.115, 6.365, 8.541], [6.062, 6.389, 8.231], [8.042, 0.128, 12.492], [2.249, 4.91, 6.084], [8.604, 1.15, 8.317], [9.87, 1.815, 5.86], [1.457, 1.403, 11.993], [0.432, 8.37, 10.436], [8.946, 6.693, 10.347], [9.361, 3.34, 5.522], [0.924, 1.578, 5.395], [7.606, 2.42, 8.132], [9.434, 7.773, 8.04], [8.337, 8.736, 5.722], [10.102, 7.355, 9.456], [4.711, 6.505, 7.37], [6.112, 0.612, 10.972], [7.852, 10.403, 7.636], [7.151, 8.72, 10.912], [9.651, 4.77, 6.266], [9.295, 4.494, 7.838], [0.623, 6.187, 9.056], [6.132, 10.405, 5.678], [3.072, 6.178, 5.436], [3.579, 8.85, 15.109], [4.128, 8.732, 5.906], [7.008, 7.414, 7.456], [8.808, 6.131, 5.932], [6.715, 4.896, 8.22], [2.352, 7.602, 7.502], [0.687, 6.641, 12.437], [8.712, 0.802, 5.28], [2.265, 8.678, 12.577], [2.51, 1.845, 7.591], [8.577, 0.521, 9.861], [4.594, 4.767, 10.691], [9.091, 5.099, 12.514], [8.589, 1.634, 24.646], [3.078, 6.855, 20.546], [8.486, 6.868, 20.619], [4.392, 8.742, 21.01], [4.246, 10.397, 13.104], [8.558, 3.384, 22.692], [9.767, 8.652, 21.018], [6.764, 8.012, 13.409], [0.904, 8.62, 24.72], [9.343, 9.722, 18.805], [4.432, 5.081, 21.084], [7.22, 5.331, 20.586], [4.713, 5.122, 23.176], [8.592, 8.626, 24.656], [8.556, 10.373, 22.7], [1.329, 4.537, 17.667], [5.833, 3.375, 22.88], [3.343, 1.626, 24.658], [8.561, 6.884, 22.691], [1.968, 5.014, 20.508], [0.588, 6.878, 22.891], [0.363, 5.204, 19.217], [3.245, 4.62, 14.984], [5.491, 9.286, 17.251], [3.344, 8.617, 24.646], [7.302, 6.875, 24.272], [9.168, 1.571, 20.934], [9.969, 5.13, 23.178], [1.876, 1.743, 20.676], [7.182, 8.362, 20.291], [7.297, 3.379, 24.272], [3.309, 6.855, 22.698], [5.441, 1.668, 18.854], [2.835, 10.48, 20.626], [9.969, 8.625, 23.189], [3.303, 10.379, 22.702], [3.304, 3.366, 22.692], [3.342, 5.113, 24.652], [9.969, 1.627, 23.184], [0.902, 1.628, 24.715], [0.899, 5.128, 24.71], [7.3, 10.377, 24.28], [5.499, 8.833, 19.311], [4.243, 3.424, 18.937], [0.581, 3.377, 22.894], [2.053, 10.373, 24.29], [6.153, 8.623, 24.704], [0.582, 10.375, 22.906], [8.469, 3.457, 20.522], [3.069, 3.268, 20.638], [6.148, 5.126, 24.702], [3.121, 8.486, 17.564], [8.589, 5.134, 24.643], [1.475, 4.758, 15.774], [5.566, 1.307, 12.78], [0.874, 3.956, 13.039], [7.525, 6.799, 15.536], [2.052, 6.869, 24.283], [5.638, 4.929, 19.448], [1.257, 10.157, 19.271], [4.712, 1.627, 23.182], [1.664, 7.05, 18.99], [6.15, 1.632, 24.705], [4.46, 1.611, 20.952], [4.08, 10.462, 18.961], [4.72, 8.621, 23.18], [8.421, 10.259, 20.451], [5.828, 10.376, 22.896], [0.475, 8.506, 17.548], [2.053, 3.373, 24.281], [5.834, 6.872, 22.882], [4.691, 6.872, 19.246], [0.538, 8.661, 19.43], [9.532, 3.756, 18.969], [9.991, 1.041, 13.993], [9.653, 6.823, 19.068], [4.679, 2.538, 14.232], [1.202, 2.62, 15.528], [6.653, 5.65, 17.82], [2.468, 0.418, 16.703], [2.718, 1.361, 11.154], [3.45, 7.354, 15.768], [6.3, 5.885, 16.184], [10.442, 5.549, 14.779], [10.041, 9.72, 17.422], [6.643, 3.063, 19.754], [4.849, 6.672, 16.023], [4.746, 1.282, 16.776], [6.914, 2.237, 17.261], [2.119, 6.724, 16.159], [5.911, 4.707, 12.047], [8.592, 9.304, 14.818], [9.571, 2.417, 11.711], [1.88, 8.536, 20.871], [10.314, 0.45, 16.568], [5.263, 5.046, 13.34], [1.709, 7.558, 17.413], [0.228, 2.252, 12.756], [7.66, 8.118, 14.611], [3.862, 9.763, 16.855], [3.932, 2.266, 11.572], [9.745, 5.139, 21.118], [5.83, 4.108, 15.682], [5.97, 2.101, 15.886], [1.138, 0.954, 15.669]]}, "structure_after_r2SCAN": {"cell_angstrom": [10.5, 10.5, 30.0], "elements": "Si Si Si O Si O Si O O O O Si Si Si Si O O Si O Si Si O O Si O Si O O Si O O Si O Si O Si Si O Si Si Si O O O O O O O O Si O O O O Si O O O O O O O O O O O O O O O O O O Hf Hf O O O O O O O O O Hf O O O O O O O O Hf O O O Hf O Hf O O Hf O Hf Hf Hf O O O Hf O O Hf Hf O O Hf O O Hf Hf O O O Hf Hf O O Hf Hf O Hf O O O O Hf Hf O O Hf O O V O O O O O O O Be Be V O Be O O O O O Be O O O O O Be V Be V O O O V V", "tags": "101111000111011101011101101001101000010001110000010101001001000001010111211112112111222122212111221211221122222222112222112121111211212112121221111111111111111111111111111111111", "positions_angstrom": [[2.886, 9.712, 13.744], [4.583, 10.281, 6.205], [4.4, 6.419, 10.543], [1.728, 0.178, 14.319], [6.391, 7.658, 11.954], [8.22, 4.165, 10.166], [7.96, 3.932, 8.591], [3.571, 0.845, 5.447], [2.392, 4.998, 7.709], [6.392, 0.323, 19.624], [5.637, 6.929, 9.641], [4.566, 4.186, 14.454], [2.43, 1.911, 5.964], [9.084, 10.228, 13.574], [4.882, 3.101, 10.542], [2.913, 0.712, 9.85], [4.439, 0.126, 7.808], [-0.008, 5.39, 13.18], [9.932, 1.533, 7.463], [8.346, 5.445, 11.126], [7.446, 10.376, 10.94], [4.759, 7.367, 11.807], [4.771, 2.489, 8.986], [0.688, 8.3, 12.063], [6.166, 3.193, 11.606], [3.667, 1.329, 8.61], [2.974, 6.608, 9.891], [2.744, 3.464, 5.536], [8.448, 7.494, 6.762], [6.882, 5.998, 11.649], [10.049, 9.222, 12.724], [3.612, 7.319, 6.492], [6.616, 1.204, 14.739], [7.721, 10.218, 6.024], [0.664, 5.128, 5.843], [2.115, 6.365, 8.541], [6.062, 6.389, 8.231], [7.896, 0.228, 12.512], [2.249, 4.91, 6.084], [8.604, 1.15, 8.317], [9.87, 1.815, 5.86], [1.479, 1.433, 11.994], [0.391, 8.4, 10.437], [8.924, 6.697, 10.34], [9.361, 3.34, 5.522], [0.924, 1.578, 5.395], [7.606, 2.42, 8.132], [9.434, 7.773, 8.04], [8.337, 8.736, 5.722], [10.09, 7.361, 9.458], [4.711, 6.505, 7.37], [6.023, 0.622, 10.95], [7.852, 10.403, 7.636], [7.136, 8.745, 10.948], [9.651, 4.77, 6.266], [9.295, 4.494, 7.838], [0.626, 6.202, 9.075], [6.132, 10.405, 5.678], [3.072, 6.178, 5.436], [3.432, 8.974, 15.154], [4.128, 8.732, 5.906], [7.008, 7.414, 7.456], [8.808, 6.131, 5.932], [6.715, 4.896, 8.22], [2.352, 7.602, 7.502], [0.602, 6.717, 12.464], [8.712, 0.802, 5.28], [2.155, 8.775, 12.622], [2.51, 1.845, 7.591], [8.531, 0.53, 9.871], [4.629, 4.777, 10.681], [9.054, 5.103, 12.506], [8.272, 1.752, 24.659], [2.822, 6.952, 20.551], [8.235, 6.985, 20.63], [4.093, 8.867, 21.021], [4.165, 10.475, 13.132], [8.242, 3.502, 22.705], [9.503, 8.779, 21.03], [6.729, 8.032, 13.432], [0.587, 8.738, 24.733], [9.114, 9.846, 18.786], [4.15, 5.189, 21.094], [6.959, 5.458, 20.594], [4.396, 5.24, 23.189], [8.276, 8.744, 24.669], [8.239, 10.491, 22.713], [1.12, 4.642, 17.694], [5.516, 3.493, 22.893], [3.026, 1.744, 24.671], [8.245, 7.002, 22.704], [1.693, 5.116, 20.515], [0.272, 6.996, 22.904], [0.107, 5.318, 19.209], [3.164, 4.621, 15.019], [5.306, 9.4, 17.316], [3.028, 8.735, 24.659], [6.986, 6.993, 24.285], [8.915, 1.691, 20.953], [9.652, 5.248, 23.19], [1.598, 1.85, 20.672], [6.943, 8.482, 20.301], [6.98, 3.498, 24.285], [2.993, 6.974, 22.711], [5.219, 1.791, 18.844], [2.566, 10.599, 20.63], [9.652, 8.743, 23.202], [2.986, 10.497, 22.714], [2.987, 3.484, 22.705], [3.026, 5.231, 24.665], [9.653, 1.746, 23.197], [0.585, 1.746, 24.728], [0.583, 5.246, 24.723], [6.984, 10.495, 24.293], [5.258, 8.954, 19.351], [4.001, 3.522, 18.949], [0.264, 3.496, 22.907], [1.737, 10.491, 24.303], [5.837, 8.741, 24.717], [0.265, 10.493, 22.919], [8.208, 3.576, 20.525], [2.799, 3.371, 20.638], [5.831, 5.244, 24.714], [2.926, 8.586, 17.599], [8.273, 5.252, 24.656], [1.392, 4.855, 15.812], [5.569, 1.314, 12.796], [0.834, 4.0, 12.994], [7.433, 6.916, 15.629], [1.736, 6.987, 24.296], [5.381, 5.041, 19.469], [1.02, 10.256, 19.251], [4.395, 1.745, 23.195], [1.446, 7.164, 18.98], [5.833, 1.75, 24.718], [4.164, 1.72, 20.976], [3.83, 10.596, 18.966], [4.404, 8.739, 23.192], [8.184, 10.381, 20.435], [5.511, 10.494, 22.909], [0.266, 8.609, 17.522], [1.736, 3.492, 24.294], [5.518, 6.99, 22.894], [4.443, 6.989, 19.286], [0.301, 8.757, 19.434], [9.261, 3.886, 18.966], [9.914, 1.124, 13.934], [9.436, 6.977, 19.096], [4.668, 2.589, 14.219], [1.05, 2.73, 15.532], [6.412, 5.779, 17.86], [2.284, 0.528, 16.719], [2.746, 1.363, 11.156], [3.333, 7.476, 15.764], [6.172, 5.991, 16.205], [10.369, 5.573, 14.768], [9.83, 9.831, 17.396], [6.387, 3.186, 19.78], [4.73, 6.776, 15.961], [4.587, 1.388, 16.772], [6.748, 2.332, 17.326], [2.008, 6.827, 16.172], [5.869, 4.72, 12.056], [8.523, 9.391, 14.816], [9.618, 2.435, 11.59], [1.577, 8.622, 20.878], [10.13, 0.566, 16.546], [5.171, 5.084, 13.322], [1.524, 7.679, 17.402], [0.226, 2.29, 12.694], [7.597, 8.188, 14.646], [3.662, 9.893, 16.944], [3.921, 2.298, 11.571], [9.481, 5.262, 21.122], [5.745, 4.204, 15.694], [5.87, 2.164, 15.906], [0.968, 1.064, 15.661]]}, "run_times": ["melt and quench of 2 cells with the learned potential PET-MAD, 64 runs (177 atoms): 2,160 to 5,797 s each on 4 vCPUs (AMD EPYC, Intel Xeon).", "r²SCAN relaxation, 128 runs (177 atoms): 133 to 955 s each on 16 vCPUs (AMD EPYC, Intel Xeon).", "HSE06 single point, 4 runs (177 atoms): 702 to 1,275 s each on 16 vCPUs (AMD EPYC, Intel Xeon)."]}